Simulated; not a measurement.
{"formula": "SrSiO3", "space_group": "C2/c", "property": "relaxed structure and ground state", "method": {"name": "r²SCAN+rVV10", "program": "dft", "in_general": "The crystal is relaxed with density functional theory in a plane-wave PAW code, using r²SCAN+rVV10, with spin. That is r²SCAN, a meta-GGA functional, with the nonlocal rVV10 term for dispersion forces. DFT starts from a learned potential's guess (PET-MAD or PET-OMat) where that lies near the starting structure, and from the starting structure too where the guess goes far. A few collinear magnetic orders are tried wherever a moment survives, and the relaxation keeps the starting symmetry unless such an order lowers it. All this is at 0 K, for perfectly ordered crystals, without zero-point energy, spin–orbit coupling or a Hubbard U."}, "values": {"volume_Å3_per_atom": 14.72, "density_g_per_cm3": 3.69, "formation_energy_eV_per_atom": -3.313, "cohesive_energy_eV_per_atom": 6.37, "band_gap_eV": 5.25, "least_direct_gap_eV": 5.3, "magnetic_order": "none"}, "structure": {"cell": {"a": 12.28, "b": 7.114, "c": 10.868, "beta": 111.55}, "sites": [["Sr", "4c", 0.25, 0.25, 0], ["Sr", "8f", 0.0865, 0.2416, 0.4991], ["Si", "4e", 0, 0.8329, 0.25], ["Si", "8f", 0.1244, 0.4576, 0.2463], ["O", "4e", 0, 0.3677, 0.25], ["O", "8f", 0.0473, 0.0643, 0.8897], ["O", "8f", 0.1073, 0.3098, 0.7483], ["O", "8f", 0.1271, 0.4078, 0.1044], ["O", "8f", 0.2231, 0.4054, 0.3849]], "relaxed_in": "r²SCAN+rVV10", "starting_structure": "a measured one from the Crystallography Open Database", "before_relaxation": {"space_group": "C2/c", "cell": {"a": 12.333, "b": 7.146, "c": 10.885, "beta": 111.57}, "sites": [["Sr", "4c", 0.25, 0.25, 0], ["Sr", "8f", 0.0873, 0.2396, 0.4992], ["Si", "4e", 0, 0.8319, 0.25], ["Si", "8f", 0.1241, 0.4574, 0.246], ["O", "4e", 0, 0.369, 0.25], ["O", "8f", 0.0468, 0.0658, 0.8888], ["O", "8f", 0.1072, 0.3097, 0.7495], ["O", "8f", 0.1272, 0.4067, 0.1045], ["O", "8f", 0.222, 0.4059, 0.3832]]}}, "measured": ["Measured at 293 K: a = 12.333 Å, b = 7.146 Å, c = 10.885 Å and β = 111.57° (Nishi, Acta Crystallographica C, 1997; COD 2006166). The relaxed volume is 1.0% smaller. In the measured cell, the relaxed fractional coordinates put every atom within 0.02 Å of its measured place."], "notes_on_the_results": {"notes": ["Relaxed SrSiO₃: space group C2/c, 30 atoms in the primitive cell, 14.72 Å³ per atom, 3.69 g/cm³", "Neighbours: Sr1 and Sr2 have 8 O at 2.44 to 2.72 Å. Si1 and Si2 have 4 O at 1.59 to 1.67 Å [SiO₄ tetrahedron, angles 105 to 126°]. O1 and O3 have 2 Si at 1.67 Å (135° apart) and 2 Sr at 2.67 to 2.69 Å. O2, O4 and O5 have 1 Si at 1.59 Å and 3 Sr at 2.44 to 2.72 Å. The shortest Si–Si distance is 3.08 Å and Sr–Si 3.31 Å.", "Formation energy: −3.313 eV per atom, from fcc Sr (space group Fm-3m, ferromagnetic in r²SCAN+rVV10, unlike the real metal; the moments lower it by about 8 meV per atom), Si (space group Fd-3m) and O₂ molecules.", "Magnetism: no moments survive from a start with parallel spins.", "Band gap (r²SCAN+rVV10): 5.25 eV, indirect, from a point near k = (0.08, 0, 0.3) to Γ. At their nearest, the two edges' k-points lie 0.21 Å⁻¹ apart. The least direct gap is 5.30 eV, at Γ. Here k is in the reciprocal axes of the conventional cell."]}, "run_times": {"this_calculation": ["r²SCAN+rVV10 single point (30 atoms, 24 k-points, spin-polarised): 8 s on 16 vCPUs (AMD EPYC).", "r²SCAN+rVV10 single point (30 atoms, 96 k-points): 41 s on 4 vCPUs (AMD EPYC).", "r²SCAN+rVV10 relaxation (30 atoms, 24 k-points, 5 steps): 36 s on 4 vCPUs (Intel Xeon Platinum 8488C).", "r²SCAN+rVV10 single point with band energies (30 atoms, 24 k-points, bands at 52 k-points): 30 s on 4 vCPUs (Intel Xeon 6975P-C).", "r²SCAN+rVV10 single point with band energies, 2 runs (30 atoms, 24 k-points): 8 s (bands at 11 k-points) and 11 s (bands at 16 k-points) on 16 vCPUs (Intel Xeon).", "Together these used 14 vCPU-minutes."]}}